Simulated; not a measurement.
{"formula": "Ba2CaPd4Sb3", "space_group": "P-4m2", "property": "relaxed structure and formation energy", "method": {"name": "r²SCAN+rVV10", "program": "dft"}, "notes": ["A learned potential took the relaxation's first steps, and DFT finished it. No distortion of lower symmetry was looked for, except any that an order of spins or orbitals brings, so the crystal may be unstable against one.", "The values with spin–orbit coupling rest on a further run, with no atom moved. All the others leave it out.", "The hull is built from a list of measured and predicted phases of these elements, in the same method. Most of those were relaxed by a learned potential and then loosely by DFT, which in a few left the potential's cell as it was.", "In our tests the cohesive energies of 22 transition metals missed by 0.4 eV per atom on average, and a compound carries its elements' errors in proportion.", "The states at the Fermi level are averaged over about 0.1 eV.", "A label such as Pd1 counts that element's sites, in the structure's order.", "Our list of phases has no other structure of this formula, so none was compared."], "values": {"formation_energy_eV_per_atom": -0.923, "energy_above_hull_meV_per_atom": 21, "cohesive_energy_eV_per_atom": 4.21, "band_gap_eV": 0.0, "states_at_fermi_level_per_eV_per_atom": 0.48, "unenhanced_sommerfeld_coefficient_mJ_per_K2_per_mol_of_atoms": 1.12, "density_g_per_cm3": 7.47, "volume_Å3_per_atom": 24.58, "magnetic_order": "none", "formation_energy_with_spin_orbit_eV_per_atom": -0.918, "band_gap_with_spin_orbit_eV": 0.0, "states_at_fermi_level_with_spin_orbit_per_eV_per_atom": 0.48, "dimensions_of_bonding": 3, "is_polar": false, "nearest_neighbours_Å": {"Pd–Sb": 2.67, "Ca–Pd": 2.82, "Ba–Pd": 3.5}, "neighbours": {"Ba": "8 Pd (4 at 3.50 and 4 at 3.61 Å), 6 Sb (4 at 3.55 and 2 at 3.78 Å) and 2 Ca at 3.78 Å [1 more Sb at 3.93 Å]", "Ca": "4 Pd at 2.82 Å, 4 Sb at 3.33 Å and 4 Ba at 3.78 Å [distorted cuboctahedron]", "Pd1 and Pd2": "4 Sb at 2.71 Å, 4 Pd at 3.33 Å and 4 Ba at 3.50 Å", "Pd3": "3 Sb (1 at 2.67 and 2 at 2.82 Å), 2 Ca at 2.82 Å and 4 Ba at 3.61 Å", "Sb1": "4 Pd at 2.82 Å, 4 Ca at 3.33 Å and 4 Ba at 3.78 Å [distorted cuboctahedron]", "Sb2": "5 Pd (1 at 2.67 and 4 at 2.71 Å) and 4 Ba at 3.55 Å [1 more Ba at 3.93 Å]"}, "lowest_mixture_of_other_formulas": [{"formula": "BaPdSb", "space_group": "P-6m2", "share_of_atoms": 0.6, "formation_energy_eV_per_atom": -1.019, "structure_is_by_analogy": true}, {"formula": "CaPdSb", "space_group": "Pnma", "share_of_atoms": 0.188, "formation_energy_eV_per_atom": -1.013, "structure_is_from": "the Materials Project"}, {"formula": "Ca2Pd9Sb3", "space_group": "Cmcm", "share_of_atoms": 0.175, "formation_energy_eV_per_atom": -0.664, "structure_is_by_analogy": true}, {"formula": "CaPd2", "space_group": "Fd-3m", "share_of_atoms": 0.037, "formation_energy_eV_per_atom": -0.697, "structure_is_from": "the Materials Project"}], "energy_above_that_mixture_meV_per_atom": 21}, "structure": {"cell": {"a": 4.704, "c": 11.11}, "sites": [["Ba", "2g", 0, 0.5, 0.2665], ["Ca", "1a", 0, 0, 0], ["Pd", "1c", 0.5, 0.5, 0.5], ["Pd", "1d", 0, 0, 0.5], ["Pd", "2g", 0, 0.5, 0.8604], ["Sb", "1b", 0.5, 0.5, 0], ["Sb", "2g", 0, 0.5, 0.6205]], "relaxed_in": "r²SCAN+rVV10", "before_relaxation": {"source": "a calculated one from the Alexandria database", "space_group": "P-4m2", "cell": {"a": 4.773, "c": 11.18}, "sites": [["Ba", "2g", 0, 0.5, 0.2679], ["Ca", "1a", 0, 0, 0], ["Pd", "1c", 0.5, 0.5, 0.5], ["Pd", "1d", 0, 0, 0.5], ["Pd", "2g", 0, 0.5, 0.8604], ["Sb", "1b", 0.5, 0.5, 0], ["Sb", "2g", 0, 0.5, 0.6197]]}}, "notes_on_the_results": {"notes": ["The formation energy is relative to bcc Ba, fcc Ca, fcc Pd (ferromagnetic in r²SCAN+rVV10, unlike the real metal; the moments lower that metal by about 10 meV per Pd atom) and rhombohedral Sb.", "No lower state came from starting with parallel or opposed spins."], "on_the_method": {"known_error": "On compounds with a large volume per atom in our tests, it missed measured formation enthalpies by 0.06 eV per atom and volumes by 1.7% on average. Its competing phases and elements may have used any of our builds. Put on one zero, their energies agreed within 0.13 meV per atom in nine of ten, but about one magnetic run in fifty ended in another state."}}, "run_times": {"relaxation_and_ground_state": ["The learned potential PET-MAD, first guess at the structure, which DFT may not use (10 atoms): 14 s on 4 vCPUs (AMD EPYC).", "r²SCAN+rVV10 single point, 7 runs (10 atoms): from 13 s (128 k-points, light settings) to 29 s (384 k-points) on 4 vCPUs, summing to 2.3 min.", "r²SCAN+rVV10 single point, 3 runs (20 atoms, 64 k-points, spin-polarised, light settings): 21 to 35 s each on 16 vCPUs (AMD EPYC), summing to 82 s.", "r²SCAN+rVV10 relaxation (10 atoms, 144 k-points, 5 steps): 6 s on 16 vCPUs (AMD EPYC).", "r²SCAN+rVV10 single point with band energies (10 atoms, 196 k-points, bands at 101 k-points): 13 s on 16 vCPUs (AMD EPYC).", "r²SCAN+rVV10 single point with density of states (10 atoms, 72 k-points, 576-point k-mesh for the density of states): 12 s on 16 vCPUs (AMD EPYC).", "r²SCAN+rVV10+SOC single point with density of states (10 atoms, 72 k-points, 576-point k-mesh for the density of states): 28 s on 16 vCPUs (AMD EPYC).", "Together these used 48 vCPU-minutes."]}}